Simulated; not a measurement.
{"formula": "MgZr6Bi", "space_group": "Amm2", "property": "plasma frequency and Fermi velocity", "method": {"name": "r²SCAN", "program": "The DFT code and BoltzTraP2 26.3.1", "known_error": "In our tests on 28 metals, its plasma frequencies missed the measured ones by 13% in the median and were mostly too high, most of all in the magnets Fe and FeSn, at 1.7 and 2.6 times the measured."}, "notes": ["BoltzTraP2 interpolated the bands from 483 irreducible k-points. The sums over the Fermi surface are at 300 K, without spin–orbit coupling. The plasma frequency is Drude's, unscreened. All electrons are taken to have one mean free path λ, which isn't calculated. Correlations that make electrons heavier are left out."], "values": {"plasma_frequency_eV": 2.2, "rms_fermi_velocity_1e5_m_per_s": 2.18, "resistivity_times_mean_free_path_1e-16_ohm_m2": 25.1, "lowest_plasma_frequency_eV": 1.71, "highest_plasma_frequency_eV": 2.77, "resistivity_times_mean_free_path_along_best_axis_1e-16_ohm_m2": 16.8, "resistivity_times_mean_free_path_along_worst_axis_1e-16_ohm_m2": 36.3}, "structure": {"cell": {"a": 5.228, "b": 6.438, "c": 10.986}, "sites": [["Mg", "2a", 0, 0, 0], ["Zr", "2b", 0.5, 0, 0.1774], ["Zr", "2b", 0.5, 0, 0.6784], ["Zr", "4d", 0, 0.2465, 0.7429], ["Zr", "4e", 0.5, 0.2453, 0.9278], ["Bi", "2a", 0, 0, 0.4934]], "relaxed_in": "r²SCAN", "starting_structure": "a calculated one from the Alexandria database"}, "ground_state": {"method": "r²SCAN", "program": "dft", "energy_above_hull_meV_per_atom": 94, "magnetic_order": "none"}, "notes_on_the_results": {"notes": ["The plasma frequency is 2.77 eV along b, 1.97 along a and 1.71 along c, with a root mean square of 2.20. On their own k-mesh, these sums have 0.90 states per eV and atom at the Fermi level.", "The resistivity times λ is 16.8 × 10⁻¹⁶ Ω m² along b, 30.6 along a and 36.3 along c, with a harmonic mean of 25.1."]}, "run_times": {"this_property": ["r²SCAN single point with band energies (8 atoms, 252 k-points, bands at 80 k-points): 30 s on 4 vCPUs (AMD EPYC).", "r²SCAN single point with band energies, 4 runs (8 atoms, 252 k-points): from 12 s (bands at 195 k-points) to 24 s (bands at 320 k-points) on 16 vCPUs (AMD EPYC), summing to 72 s.", "BoltzTraP2, band interpolation and Boltzmann transport, 3 runs (8 atoms, 7 bands): from 3 s (80 irreducible k-points) to 3 s (483 irreducible k-points) on 4 vCPUs (AMD EPYC), summing to 9 s.", "Together these used 22 vCPU-minutes."]}}